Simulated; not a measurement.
{"formula": "ErMn2O5", "space_group": "Pbam", "property": "surface energy and band edges", "of": {"face": "(1 1 0)", "terminations": ["Mn, with 2 O at 0.23 Å beneath it as cut", "2 O, with Mn at 0.66 Å, Er at 0.83 Å, 4 O at 1.02 Å, Er at 1.21 Å, Mn at 1.37 Å, 2 O at 2.04 Å, Mn at 2.32 Å, 2 O at 2.55 Å, Er at 2.70 Å and 4 O at 3.23 Å beneath it as cut"]}, "method": {"name": "r²SCAN+U (U = 1.7 eV on Mn) on a slab, with HSE06 for the band edges that are marked so", "program": "our DFT code"}, "notes": ["The cut breaks 12.7 Er–O (2.30 to 2.45 Å) and 8.0 Mn–O (1.91 to 2.01 Å) bonds per nm², for the two new faces together.", "The slab's two sides differ, so its energy and stress are their means, and any pair of numbers is in the order of the terminations.", "The slab is bare and stoichiometric. A learned potential (PET-OMat) chose its cut and starting positions, from which r²SCAN+U relaxed it, with its middle held.", "The remaining notes are on the crystal's structure and ground state.", "Er is calculated as trivalent, with its 4f electrons held in the core, so their moment and levels are left out. Its PAW file is pslibrary's, regenerated with an added f projector that was set by agreement with VASP.", "In our tests on oxides, the gap in r²SCAN with a U missed measured ones by 0.5 eV on average, and was about as often too wide as too narrow.", "r²SCAN+U can choose the wrong magnetic order, or give one to a crystal that really has none."], "caution": "Some of these results are doubtful; see the notes after them.", "structure": {"cell": {"a": 7.182, "b": 8.44, "c": 5.674}, "sites": [["Er", "4g", 0.1361, 0.3291, 0], ["Mn", "4e", 0, 0, 0.2538], ["Mn", "4h", 0.0862, 0.6514, 0.5], ["O", "4f", 0, 0.5, 0.2692], ["O", "4g", 0.1642, 0.0573, 0], ["O", "4h", 0.1509, 0.0693, 0.5], ["O", "8i", 0.1078, 0.7939, 0.2405]], "relaxed_in": "r²SCAN+U (U = 1.7 eV on Mn)", "starting_structure": "a measured one from the Crystallography Open Database", "slab": {"atoms": 192, "thickness_A": 16.4, "surface_cell": {"a": 5.67, "b": 22.17, "gamma": 90.0}}}, "values": {"mean_surface_energy_J_per_m2": null, "ionisation_energy_eV": null, "electron_affinity_eV": null}, "ground_state": {"method": "r²SCAN+U", "program": "our DFT code", "energy_above_hull_meV_per_atom": 0, "magnetic_order_without_4f_moments": "antiferromagnetic"}, "notes_on_the_results": {"notes": ["The slab, or the cell that it's set against, may not have kept the crystal's state of spins and orbitals, since the slab has under a quarter of that cell's gap. So its figures are unreliable, and none is given as a value.", "In the slab's middle, the orbitals that have a U started from the crystal's own filling. Near its faces they went on from a thinner slab's, which had started from that too. The free atoms were slightly shaken. Some or all of the outer Mn ions ended in another filling than the crystal's. The outer ions' other fillings weren't searched, and one may lie lower."], "on_the_method": {"known_error": "None applies, since it gives no value."}}, "run_times": {"this_property": ["The learned potential PET-OMat, first guess at the structure, which DFT may not use (64 atoms): 11 s on 4 vCPUs (AMD EPYC).", "The learned potential PET-OMat, screening and relaxations of candidate slabs, 5 runs: from 9 s (at most 96 atoms) to 14 min (at most 200 atoms, 8 faces) on 16 vCPUs, summing to 22 min.", "Our DFT code, r²SCAN+U relaxation in a fixed cell, 13 runs (spin-polarised): from 86 s (64 atoms, 20 k-points, 6 steps) to 21 min (128 atoms, 14 k-points, cell with vacuum, 3 steps) on 16 vCPUs, summing to 97 min.", "Our DFT code, r²SCAN+U relaxation in a fixed cell, 2 runs (spin-polarised, 7 steps): 13 min (192 atoms, 14 k-points, cell with vacuum) and 19 min (64 atoms, 360 k-points) on 32 vCPUs.", "Our DFT code, r²SCAN+U single point, 22 runs (spin-polarised): from 40 s (64 atoms, 24 k-points) to 12 min (192 atoms, 8 k-points, cell with vacuum) on 16 vCPUs, summing to 1.7 h.", "Our DFT code, r²SCAN+U single point, 7 runs (spin-polarised, cell with vacuum): from 13 min (128 atoms, 30 k-points) to 52 min (192 atoms, 30 k-points) on 32 vCPUs, summing to 3.7 h.", "Our DFT code, r²SCAN+U single point with band energies, 4 runs (spin-polarised): from 38 s (64 atoms, 12 k-points, bands at 1 k-point) to 40 min (192 atoms, 8 k-points, bands at 22 k-points, cell with vacuum) on 16 vCPUs, summing to 65 min.", "Our DFT code, r²SCAN+U single point with band energies (192 atoms, 30 k-points, bands at 14 k-points, spin-polarised, cell with vacuum): 45 min on 32 vCPUs (Intel Xeon).", "Our DFT code, HSE06 single point with band energies (64 atoms, 8 k-points, bands at 3 k-points, spin-polarised): 13 min on 32 vCPUs (AMD EPYC).", "Our DFT code, HSE06 single point, 3 runs (128 atoms, spin-polarised, cell with vacuum): from 3.2 h (3 k-points) to 6.3 h (4 k-points) on 32 vCPUs, summing to 13 h.", "Our DFT code, HSE06 single point, unfinished (64 atoms, 9 k-points, spin-polarised, cell with vacuum): 20 h on 16 vCPUs (Intel Xeon).", "Together these used 980 vCPU-hours.", "These runs were for 6 cuts of its faces together."]}}